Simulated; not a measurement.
{"formula": "HoWO4Br", "space_group": "P-1", "property": "refractive index and optical absorption", "method": {"name": "r²SCAN by independent particles, moved to HSE06's gap, without excitons, local fields, phonons or spin–orbit coupling", "program": "our DFT code"}, "notes": ["If p, d or f levels of W form a band edge, spin–orbit coupling mixes them, which can brighten a weak or forbidden transition, though not one that parity forbids. The 4f electrons of Ho are held in the core, so every transition from or to them is missing, and the real crystal can absorb light below these onsets.", "The onsets share the error of HSE06's gap. In our tests on 25 oxides of early transition metals to which it gave 2 to 4 eV, HSE06 missed the measured gap, mostly an edge of absorption, by 0.4 eV on average, and was usually too wide.", "Coordinates of k are in the reciprocal axes of the conventional cell.", "The remaining notes are on the crystal's structure and ground state.", "Ho is calculated as trivalent, with its 4f electrons held in the core, so their moment and levels are left out. Its PAW file is pslibrary's, regenerated with an added f projector that was set by agreement with VASP.", "The gap in r²SCAN is usually too narrow, but the 4f levels that are left out, above all Pr's and Tb's, can really lie inside a wide gap, and make the real one narrower still.", "The ground state's values with spin–orbit coupling are our DFT code's without it, plus the changes that VASP finds in r²SCAN, since our DFT code can't add it with our PAW files that hold 4f electrons in the core."], "caution": "Some of these results are doubtful; see the notes after them.", "values": {"refractive_index_at_long_wavelengths": 1.96, "electronic_permittivity": 3.83, "refractive_index_at_589_nm": 2.0, "refractive_index_at_589_nm_by_polarisation": {"at 14° from b": 1.94, "at 19° from a": 2.01, "perpendicular to the ab plane": 2.05}, "birefringence_at_long_wavelengths": 0.101, "birefringence_at_589_nm": 0.11, "abbe_number": 31, "onset_of_direct_absorption_at_1_per_μm_eV": 4.61, "onset_above_band_gap_eV": 0.9, "onset_of_direct_absorption_at_10_per_μm_eV": 5.18, "direct_absorption_at_589_nm_per_μm": 0, "efficiency_of_an_ideal_solar_cell_0.5_μm_thick_by_direct_absorption_percent": 0.0}, "structure": {"cell": {"a": 6.936, "b": 7.213, "c": 10.828, "alpha": 102.52, "beta": 108.31, "gamma": 95.06}, "sites": [["Ho", "2i", 0.1235, 0.336, 0.2348], ["Ho", "2i", 0.1674, 0.1014, 0.7317], ["W", "2i", 0.2244, 0.8168, 0.1329], ["W", "2i", 0.2676, 0.585, 0.6253], ["O", "2i", 0.0913, 0.0092, 0.1847], ["O", "2i", 0.149, 0.6283, 0.1981], ["O", "2i", 0.1572, 0.7791, 0.7033], ["O", "2i", 0.1519, 0.7369, 0.9566], ["O", "2i", 0.1607, 0.5018, 0.4467], ["O", "2i", 0.229, 0.3931, 0.6969], ["O", "2i", 0.4654, 0.3474, 0.3333], ["O", "2i", 0.5064, 0.1096, 0.7964], ["Br", "2i", 0.2359, 0.9887, 0.4786], ["Br", "2i", 0.3133, 0.2782, 0.0172]], "relaxed_in": "r²SCAN", "starting_structure": "a calculated one from the Materials Project"}, "ground_state": {"method": "r²SCAN", "program": "our DFT code", "energy_above_hull_meV_per_atom": 0, "magnetic_order_without_4f_moments": "none"}, "notes_on_the_results": {"notes": ["Every transition is moved up by 0.76 eV, which makes the least direct gap 3.95 eV, as in HSE06. The band gap in HSE06 is 3.70 eV, and without phonons nothing is absorbed between the two.", "The transition across r²SCAN's least direct gap, at the zone-boundary point k = (0, 0.5, −0.5), is weak: its Kane energy 2|p|²/m is 0.02 eV, as a mean over polarisations. That is summed over the 2 transitions within about 0.03 eV of the lowest. The first transition at that point whose mean Kane energy is 1 eV or more lies 2.24 eV higher.", "Direct absorption that is under 1 per μm, but can still matter in a thick piece, begins at the least direct gap of 3.95 eV.", "The polarisations' onsets lie close together: their spread, from where one reaches 1 per μm to where all do, is 0.06 eV.", "Up to 11 eV, the mean ε₂, smoothed, has peaks of 5.5 at 6.8 eV and 5.1 at 8.3 eV.", "Spin–orbit coupling, which is left out, narrows the least direct gap by an estimated 0.08 eV, and may move the onsets by as much."], "on_the_method": {"known_error": "We have no test with 4f electrons held in the core, and in our tests on 54 other crystals with direct gaps over 1.2 eV, it missed the refractive index measured below the gap by 3% on average."}}, "run_times": {"this_property": ["Our DFT code, HSE06 single point with band energies (28 atoms, 24 k-points, bands at 4 k-points): 5.3 min on 32 vCPUs (AMD EPYC).", "Our DFT code, r²SCAN single point with independent-particle optics, 2 runs (28 atoms, 40 k-points): 25 s (1 k-point for the optics, 88 empty bands) and 6.7 min (139 empty bands) on 16 vCPUs (AMD EPYC).", "Together these used 4.7 vCPU-hours."]}}